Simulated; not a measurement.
{"formula": "Cu7Au3Ga4", "space_group": "C2/m", "property": "Bader charges", "method": {"name": "r²SCAN, with Bader's analysis of the density", "program": "our DFT code", "known_error": "In our tests on over 100 crystals, our DFT code's and VASP's mean charges of an element differed by 0.01 e in the median, and by about 0.3 e at most, in perchlorates, where our DFT code's match a calculation with all the electrons."}, "notes": ["Sites are numbered by element in the order of the structure's list, and are given only where an element's atoms differ by 0.05 e or more.", "A Bader charge is not an oxidation state: in a salt it's usually smaller, and in an alloy it also counts how the atoms share the space.", "Our own script averages the atoms' charges, and gives any maximum of the density on a bond between two like atoms of a non-metal or metalloid to those atoms.", "Electrons between the atoms, as in an electride, count as an atom's unless the density has a maximum there.", "The values leave out spin–orbit coupling."], "values": {"mean_charges_e": {"Cu": 0.03, "Au": -0.61, "Ga": 0.41}, "charges_of_unlike_sites_e": {"Cu1": 0.04, "Cu2": -0.04, "Cu3": 0.11, "Cu4": 0.01, "Ga1": 0.36, "Ga2": 0.45}, "mean_basin_volumes_Å3": {"Cu": 12.1, "Au": 19.7, "Ga": 13.1}}, "structure": {"cell": {"a": 12.295, "b": 4.071, "c": 9.821, "beta": 127.1}, "sites": [["Cu", "2a", 0, 0, 0], ["Cu", "4i", 0.1819, 0, 0.9234], ["Cu", "4i", 0.3412, 0, 0.5068], ["Cu", "4i", 0.4418, 0, 0.0877], ["Au", "2c", 0, 0, 0.5], ["Au", "4i", 0.2927, 0, 0.7416], ["Ga", "4i", 0.0754, 0, 0.2945], ["Ga", "4i", 0.3509, 0, 0.2558]], "relaxed_in": "r²SCAN", "starting_structure": "a calculated one from the Alexandria database"}, "ground_state": {"method": "r²SCAN", "program": "our DFT code", "energy_above_hull_meV_per_atom": 58, "magnetic_order": "none"}, "run_times": {"this_property": ["Our DFT code, r²SCAN single point with Bader charges (14 atoms, 450 k-points): 41 s on 16 vCPUs (Intel Xeon)."]}}